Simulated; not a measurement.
{"property": "core-level binding energies and their shifts (XPS)", "surface": "Ru(0001), with a quarter layer of O in hcp hollows (2×2)", "species": "F2 (fluorine), after a reaction on the surface. It is split into 2 × F (bonded to the surface's Ru). Within the adsorbate 1 F–F bond opened.", "structure_from": "r²SCAN+rVV10 in our DFT code relaxed it, after a search with a learned potential. That search was for the whole adsorbate and met this product on the way, so other products may lie lower, and the barrier to it wasn't calculated. In that functional it lies at -6.41 eV from the clean slab and the free adsorbate.", "series": ["Core levels of the products of the adsorption of the halogens on Ru(0001), with a quarter layer of O in hcp hollows (2×2), changing the halogen", "Core levels of the products of the adsorption of fluorinating gases on Ru(0001), with a quarter layer of O in hcp hollows (2×2), changing the gas", "Core levels of the products of the adsorption of F2 on metals with adsorbed O, changing the metal, with its usual cover of O", "Core levels of the products of the adsorption of F2 on the metals, nitrides and oxides that meet in selective deposition, changing the surface", "Core levels of the products of the adsorption of F2 on Ru(0001), changing how the surface is ended"], "slab": "The slab was cut from the bulk crystal, with 4 atomic layers. The lowest 2 are held at the bulk's places. Here its cell has 64 Ru, 4 O and 2 F in all, on 1.01 nm², which makes 0.99 of the added species per nm².", "definition": "A binding energy is the energy that takes one electron out of that atom's core shell, with the other electrons relaxed and the nuclei held, as in the main line of an X-ray photoelectron spectrum (XPS). It counts from the Fermi level. For a shift from a gas, the clean face's work function is added. A shift is this line less the other, so that a positive one is a higher binding energy. Its initial-state part is the change in the depth of the shell's Kohn–Sham level without a hole, and its final-state part is the rest, which is negative where the hole is better screened. Satellites, multiplets and vibrations are left out.", "method": "Plane-wave PAW DFT in VASP 6.6.1, in r²SCAN, RPBE and PBEsol, all on that one structure, with a cutoff of 450 eV, real-space projectors, Gaussian smearing of 0.15 eV, a shifted 3×3 mesh, and the Coulomb kernel cut off across the vacuum. The PAW files are Ru, O and F. Each energy is the difference of two self-consistent total energies, with and without the hole (ΔSCF). The hole is spherical and has no spin, and the rest of the core is frozen. The runs have no spin. The electron goes to the Fermi level. Our own classical correction, for a charge and its mirror image with the calculated dipole, takes out the repulsion of the hole's periodic images. Charges are Bader's, from critic2, and count the hole's own. They're only a rough guide to a shift, since a hole makes its atom's basin swell, and the border between two atoms of one element moves easily. So a species' gain of Bader electrons overstates what the hole draws from the slab, most of all where its atom is bonded to the surface. A bond here is a distance within about 0.4 Å of the sum of two covalent radii.", "scale": "The calculation gives only differences, so each functional is made to match one measured line of each element, which no shift depends on: F 1s at 694.31 eV in HF gas (as given by Beach, 1985); Ru 3d5/2 at 280 eV from the Fermi level in ruthenium (as given by the X-Ray Data Booklet).", "known_errors": "Our lab check was on faces of metals, clean and with atoms or small molecules. r²SCAN missed 19 measured shifts of the substrate's own top atoms by 0.07 eV on average, or 20% of their mean size (RPBE by 0.06 eV and PBEsol by 0.06 eV), and by 0.1 at most, and had the right sign in 15 of the 15 of 0.2 eV or more. It missed 34 binding energies by 0.20 eV on average, or 0.05% (RPBE by 0.26 eV and PBEsol by 0.27 eV), and by 0.7 at most. In a change of those from one species or surface to another it missed by 0.29 eV, or 23% of the changes' mean size. That met our own marks. It had no case like this one, with such a species on this sort of substrate, so these values' errors may be larger. On the molecules by which we chose the PAW files, r²SCAN's shifts differed on average from those of all-electron PySCF, whose whole core relaxes, by 0.03 eV for F (3%; 8 molecules; 0.01 eV in the final-state part alone) and 0.34 eV for Ru (5%; 3 molecules; 0.07 eV in the final-state part alone). In tests on Al, Cu or Ru, a line moved by 0.02 eV on average and 0.07 at most with the holes twice as far apart, at the same coverage (6 holes, in PBEsol); by 0.01 eV on average and 0.02 at most with a finer k-mesh (6 holes, in PBEsol); by 0.04 eV on average and 0.14 at most with a cutoff of 600 eV and exact projectors (6 holes, in r²SCAN). At the top of a tall species the holes' distance moved one by 0.11 eV. No thicker slab of a metal was tested. No shift of a surface species from a free molecule was checked against measurements, and such a one also has the error of the face's vacuum level. The lines are for this coverage, and include the field of the species in the other cells. In three PBEsol tests outside metals, a quarter of the coverage moved a line by 0.14 to 0.37 eV, or 14 to 27% of the species' change to the vacuum level. A line also depends on its structure: bonds 0.02 Å shorter moved one molecule's Hf 4f by 0.22 eV.", "substrate": {"about": "Its own lines are of a hole in a supercell of 96 atoms of the bulk crystal, at the slab's calculated lattice. The scales' crystals have lattices of their own, so even a pure metal's line can differ a little from the one that sets its scale.", "binding_energy_eV": {"Ru 3d5/2": {"r²SCAN": 279.99, "RPBE": 280.0, "PBEsol": 279.99}}, "clean_face's_work_function_eV": {"r²SCAN": 5.21, "RPBE": 5.02, "PBEsol": 5.3}, "work_function_with_the_species_in_r²SCAN_eV": 6.0}, "lines": [{"line": "F 1s", "atom": "F1", "which_is": "F, bonded to Ru of the surface", "atoms_like_it_with_itself": 2, "bond_lengths_ang": {"surface Ru": [1.92]}, "height_over_the_clean_face's_outermost_heavy_atom_ang": 0.7, "binding_energy_eV": {"r²SCAN": 681.96, "RPBE": 682.08, "PBEsol": 682.15}, "shifts": [{"from": "free F2's F bonded to F", "eV": {"r²SCAN": -9.57, "RPBE": -9.57, "PBEsol": -9.39}, "initial-state_part_in_r²SCAN_eV": -4.37, "final-state_part_in_r²SCAN_eV": -5.2}], "in_r²SCAN": {"bader_charge_without_and_with_the_hole_e": [-0.59, 0.01], "species'_gain_of_bader_electrons_with_the_hole": 0.41, "correction_for_the_hole's_images_already_included_eV": -0.02}}, {"line": "Ru 3d5/2", "atom": "Ru2", "which_is": "surface Ru bonded to 9 Ru, and to F of the species", "atoms_like_it_with_itself": 2, "bond_lengths_ang": {"Ru": "2.57 to 2.72", "species F": [1.92]}, "height_over_the_clean_face's_outermost_heavy_atom_ang": -1.2, "binding_energy_eV": {"r²SCAN": 280.04, "RPBE": 280.06, "PBEsol": 280.08}, "shifts": [{"from": "the substrate's own line", "eV": {"r²SCAN": 0.05, "RPBE": 0.06, "PBEsol": 0.09}, "initial-state_part_in_r²SCAN_eV": 0.13, "final-state_part_in_r²SCAN_eV": -0.08}], "in_r²SCAN": {"bader_charge_without_and_with_the_hole_e": [0.33, 0.0], "correction_for_the_hole's_images_already_included_eV": 0.0}}], "agreement_of_the_functionals": {"shifts_whose_sign_they_agree_on": 1, "shifts_whose_sign_they_disagree_on": 0, "other_shifts_within_0.1_eV_of_zero_in_one_or_more": 1, "their_mean_span": "0.11 eV, or 2% of the shifts' mean size"}, "clean_face's_top_atoms'_binding_energies_in_r²SCAN_eV": ["Ru bonded to O and 9 Ru, 1.1 Å deep: 280.10", "Ru bonded to 9 Ru, 1.2 Å deep: 279.49", "Ru bonded to 12 Ru, 3.2 Å deep: 280.20"], "structure": {"about": "In Å, with z along the outward normal. The atoms with lines are numbered, and the rest of the species and the slab's nearest atoms follow.", "cell_ang": [[10.788, 0.0, 0.0], [-5.394, 9.343, 0.0], [0.0, 0.0, 19.0]], "atoms": ["F1 0.00 0.00 0.00", "Ru2 -5.39 0.01 -1.92", "F -5.39 0.00 0.00", "Ru 0.00 0.01 -1.92", "Ru -4.03 0.80 -3.95", "Ru -5.39 -1.56 -3.95", "Ru -6.75 0.80 -3.95", "Ru -2.69 0.11 -1.87", "Ru -8.09 0.11 -1.87", "Ru -6.66 -2.38 -1.87", "Ru -4.12 -2.38 -1.87", "Ru -3.95 2.32 -1.87", "Ru -6.82 2.32 -1.87", "O -2.69 -1.54 -0.77", "O -8.08 -1.54 -0.77", "O -5.38 3.13 -0.75", "O -10.78 3.13 -0.75", "Ru -1.26 -2.38 -1.87", "Ru 1.28 -2.38 -1.87", "Ru -1.43 2.32 -1.87", "Ru -9.34 2.32 -1.87"]}, "run_times": ["the ground state of a slab in VASP, in PBEsol and then RPBE and then r²SCAN (70 atoms): 1,935 s on 16 vCPUs (AMD EPYC).", "a core hole of a slab in VASP, in PBEsol and then RPBE and then r²SCAN, 2 runs (70 atoms): 1,385 to 1,458 s each on 16 vCPUs (Intel Xeon)."]}